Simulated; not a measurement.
{"material": "amorphous Ta₀.₇La₀.₃O₂.₂ on GaN", "family": "amorphous insulators on GaN and silicon carbide", "design": {"channel": "GaN", "host": "Ta", "guest": "La", "share": 0.3, "nitrogen": 0}, "what": "one cell of amorphous Ta₀.₇La₀.₃O₂.₂", "formula": "La9Ta21O66", "method": "Quenched from the melt with the learned potential PET-MAD, which also gave the vibrations, and relaxed with its cell in r²SCAN (our DFT code). The gap with vibrations is from one snapshot, so its difference from the gap at rest is noisy. A gap is at Γ. It passes over one filled level for every 20 anions, and up to as many empty ones that are spread over fewer than ten atoms. The optical permittivity is from r²SCAN in VASP.", "check_against_measurements": {"summary": "Barriers for holes were compared with 18 photoemission values from three groups, mostly of simple oxides on GaN. A change of insulator within one group's values was 0.63 eV off, against 1.03 eV for predicting no change, but among the metal oxides alone it was hardly better than predicting no change. Barriers for electrons failed the same check (1.6 eV off, no better than no change), and oxynitrides, the interface's own dipole and the other properties are unchecked.", "properties": {"barrier for holes": {"bar": "missed, with an error in a change of 0.63 eV, where 0.5 was allowed and predicting no change gives 1.03", "least_change_taken_as_resolved": "0.65 eV"}}, "failed": {"barrier for electrons": "an error in a change of 1.63 eV, against a bar of 0.50 and 1.60 for predicting no change"}}, "known_limit": "Against 12 measured cases on GaN and SiC, ten of this method's conduction edges were within about 0.8 eV, as often high as low. MgO's was about 3 eV too low, and that of an oxide of Al and Ti 1.5 eV too high. So a change in the barrier for electrons between insulators was no better than predicting none.", "caveats": ["By our own rule, a cell is partly crystallised if its cations' strongest Bragg peak is over half a perfect crystal's. Glassy ones have 0.15 to 0.4 of it, and some lie between.", "The hybrid's gaps of these glasses can miss those of real films by about 2 eV either way. Silica's is 9.9 eV against a measured 8.9 (Afanas'ev and Stesmans, 2000), and MgO's barriers on GaN are 2.3 eV for holes and 0.1 for electrons, against a measured 1.2 and 2.8 (Supardan and colleagues, 2019)."], "quench_ps": 14.1, "partly_crystallised": false, "density_g_cm3": 6.96, "optical_permittivity_zz": 3.941, "gap_ev": {"r2scan": 4.179, "hse06": 5.279, "dielectric_dependent_pbe0": 6.083, "dielectric_dependent_pbe0_with_vibrations": 5.885}, "cations": {"La": {"anions_around": 7.444, "median_bond_angstrom": 2.512}, "Ta": {"anions_around": 5.857, "median_bond_angstrom": 1.987}}, "largest_force_left_ev_angstrom": 0.038, "structure_from_learned_potential": {"lattice_angstrom": [[11.511, 0.0, 0.0], [0.0, 11.511, 0.0], [0.0, 0.0, 11.511]], "sites_fractional": [["Ta", 0.4936, 0.6738, 0.0104], ["O", 0.9642, 0.1395, 0.624], ["Ta", 0.8891, 0.6815, 0.8379], ["O", 0.6326, 0.0957, 0.3935], ["O", 0.1158, 0.0238, 0.7498], ["O", 0.4375, 0.0029, 0.7411], ["Ta", 0.54, 0.8038, 0.2437], ["La", 0.7654, 0.5867, 0.1253], ["Ta", 0.9766, 0.9498, 0.6903], ["Ta", 0.1242, 0.3447, 0.4132], ["Ta", 0.2554, 0.6318, 0.4599], ["Ta", 0.4135, 0.8573, 0.6438], ["Ta", 0.6184, 0.266, 0.4651], ["O", 0.8491, 0.0251, 0.4013], ["O", 0.2503, 0.2733, 0.3658], ["O", 0.8851, 0.7362, 0.2355], ["O", 0.5935, 0.5415, 0.0229], ["O", 0.5334, 0.2961, 0.0192], ["La", 0.0642, 0.0762, 0.952], ["O", 0.3193, 0.8371, 0.7837], ["O", 0.7763, 0.7226, 0.7291], ["O", 0.4395, 0.9277, 0.238], ["O", 0.3804, 0.5828, 0.933], ["O", 0.2676, 0.7741, 0.5706], ["O", 0.897, 0.0468, 0.8354], ["O", 0.3819, 0.8125, 0.9966], ["Ta", 0.1464, 0.1797, 0.6675], ["O", 0.2149, 0.9806, 0.3282], ["O", 0.7818, 0.3756, 0.1004], ["Ta", 0.5759, 0.5769, 0.4386], ["O", 0.6043, 0.4278, 0.506], ["O", 0.3051, 0.2033, 0.6927], ["O", 0.3706, 0.9484, 0.5091], ["O", 0.0223, 0.6028, 0.7932], ["O", 0.1988, 0.5582, 0.587], ["Ta", 0.4943, 0.1433, 0.0542], ["O", 0.516, 0.9885, 0.9878], ["O", 0.2231, 0.4276, 0.1188], ["O", 0.396, 0.1464, 0.9038], ["O", 0.1975, 0.4555, 0.8512], ["Ta", 0.9099, 0.8429, 0.1218], ["O", 0.1651, 0.5153, 0.3599], ["O", 0.6549, 0.5672, 0.3032], ["O", 0.4287, 0.694, 0.1764], ["La", 0.3429, 0.3816, 0.9567], ["O", 0.147, 0.6669, 0.1418], ["O", 0.5784, 0.8547, 0.6372], ["La", 0.2485, 0.8433, 0.164], ["O", 0.9822, 0.8262, 0.7916], ["O", 0.5403, 0.7529, 0.3995], ["Ta", 0.8791, 0.1652, 0.4748], ["O", 0.4462, 0.6841, 0.6654], ["O", 0.8135, 0.969, 0.1321], ["O", 0.5168, 0.1964, 0.581], ["O", 0.0024, 0.2549, 0.0424], ["O", 0.1843, 0.0718, 0.5385], ["O", 0.2443, 0.9901, 0.9842], ["Ta", 0.1145, 0.5183, 0.1835], ["O", 0.9819, 0.4896, 0.0883], ["O", 0.8165, 0.9719, 0.645], ["O", 0.7824, 0.282, 0.4049], ["O", 0.371, 0.1555, 0.1511], ["Ta", 0.9125, 0.3098, 0.1626], ["O", 0.5121, 0.2782, 0.351], ["Ta", 0.7304, 0.0553, 0.2612], ["Ta", 0.7905, 0.1415, 0.7469], ["O", 0.044, 0.891, 0.5496], ["O", 0.8726, 0.7502, 0.9918], ["La", 0.6647, 0.3884, 0.8927], ["O", 0.1205, 0.3229, 0.5759], ["O", 0.6192, 0.5248, 0.7528], ["La", 0.7193, 0.8594, 0.4977], ["O", 0.6363, 0.1487, 0.7985], ["La", 0.3925, 0.1117, 0.352], ["La", 0.2384, 0.6325, 0.7726], ["O", 0.8354, 0.2829, 0.8097], ["O", 0.4806, 0.3334, 0.7934], ["Ta", 0.1997, 0.9168, 0.4743], ["O", 0.7499, 0.1915, 0.5913], ["O", 0.0982, 0.2329, 0.8167], ["O", 0.6806, 0.897, 0.2948], ["O", 0.6221, 0.1174, 0.1599], ["O", 0.0169, 0.2154, 0.4059], ["O", 0.0117, 0.3899, 0.2791], ["Ta", 0.4647, 0.184, 0.7398], ["O", 0.6298, 0.7532, 0.1101], ["O", 0.4045, 0.574, 0.4316], ["O", 0.8544, 0.1712, 0.2203], ["Ta", 0.607, 0.676, 0.7208], ["Ta", 0.3779, 0.9518, 0.9032], ["La", 0.0083, 0.4089, 0.8807], ["O", 0.0545, 0.9107, 0.1048], ["O", 0.1967, 0.7623, 0.3707], ["O", 0.8256, 0.5429, 0.9008], ["O", 0.5693, 0.7356, 0.8713], ["O", 0.6693, 0.6549, 0.5485]]}, "structure_after_r2scan": {"lattice_angstrom": [[11.419, 0.191, 0.418], [0.191, 11.538, -0.046], [0.418, -0.046, 11.075]], "sites_fractional": [["Ta", 0.4898, 0.6718, 0.0187], ["O", 0.956, 0.1386, 0.6119], ["Ta", 0.8983, 0.6857, 0.8479], ["O", 0.7033, 0.1071, 0.3977], ["O", 0.1063, 0.0271, 0.7489], ["O", 0.4415, 0.0038, 0.7176], ["Ta", 0.5353, 0.7981, 0.2623], ["La", 0.7589, 0.5907, 0.132], ["Ta", 0.9664, 0.9583, 0.7034], ["Ta", 0.1009, 0.3536, 0.4129], ["Ta", 0.2442, 0.63, 0.4656], ["Ta", 0.4402, 0.8462, 0.6084], ["Ta", 0.6266, 0.27, 0.4423], ["O", 0.8867, 0.9975, 0.3779], ["O", 0.2394, 0.2938, 0.3579], ["O", 0.8905, 0.737, 0.288], ["O", 0.5937, 0.5388, 0.0421], ["O", 0.5325, 0.2781, 0.0216], ["La", 0.0419, 0.0798, 0.9766], ["O", 0.3552, 0.8185, 0.7628], ["O", 0.803, 0.7184, 0.7146], ["O", 0.4419, 0.9283, 0.2452], ["O", 0.3929, 0.5632, 0.9436], ["O", 0.2745, 0.77, 0.5658], ["O", 0.8824, 0.0645, 0.838], ["O", 0.3752, 0.8011, 0.9816], ["Ta", 0.1376, 0.1818, 0.6658], ["O", 0.2147, 0.9825, 0.3279], ["O", 0.7881, 0.3781, 0.115], ["Ta", 0.5559, 0.5933, 0.4595], ["O", 0.5978, 0.4331, 0.4721], ["O", 0.2975, 0.2059, 0.6816], ["O", 0.364, 0.9549, 0.5042], ["O", 0.0371, 0.6099, 0.8084], ["O", 0.2018, 0.5567, 0.6055], ["Ta", 0.4959, 0.1249, 0.0519], ["O", 0.5121, 0.9732, 0.9719], ["O", 0.2154, 0.4689, 0.1389], ["O", 0.3978, 0.1407, 0.8995], ["O", 0.2001, 0.4467, 0.8708], ["Ta", 0.954, 0.8111, 0.1513], ["O", 0.1342, 0.5284, 0.3794], ["O", 0.6171, 0.6258, 0.3033], ["O", 0.4152, 0.7019, 0.1855], ["La", 0.331, 0.3658, 0.9834], ["O", 0.1038, 0.7038, 0.149], ["O", 0.6025, 0.8426, 0.6294], ["La", 0.2556, 0.8565, 0.1621], ["O", 0.9678, 0.8422, 0.8181], ["O", 0.4919, 0.7686, 0.4357], ["Ta", 0.873, 0.1451, 0.4542], ["O", 0.4808, 0.6586, 0.6313], ["O", 0.8303, 0.9236, 0.1302], ["O", 0.5202, 0.2019, 0.5638], ["O", 0.0182, 0.2693, 0.0736], ["O", 0.1763, 0.0766, 0.5308], ["O", 0.2367, 0.987, 0.9605], ["Ta", 0.0871, 0.5458, 0.1994], ["O", 0.9768, 0.5179, 0.0898], ["O", 0.8144, 0.9842, 0.6349], ["O", 0.7979, 0.2911, 0.3657], ["O", 0.3632, 0.144, 0.151], ["Ta", 0.8962, 0.3006, 0.1982], ["O", 0.5286, 0.2489, 0.3256], ["Ta", 0.7436, 0.0252, 0.2407], ["Ta", 0.7897, 0.1613, 0.7359], ["O", 0.0397, 0.8842, 0.5581], ["O", 0.8957, 0.7305, 0.0196], ["La", 0.6492, 0.3968, 0.8902], ["O", 0.0921, 0.3258, 0.5797], ["O", 0.6475, 0.5169, 0.727], ["La", 0.7893, 0.8321, 0.4866], ["O", 0.6296, 0.1621, 0.7857], ["La", 0.3657, 0.1232, 0.3671], ["La", 0.2602, 0.6186, 0.7889], ["O", 0.8274, 0.2975, 0.8109], ["O", 0.463, 0.3378, 0.7911], ["Ta", 0.1985, 0.9096, 0.4768], ["O", 0.7557, 0.2216, 0.5768], ["O", 0.083, 0.2308, 0.8252], ["O", 0.6728, 0.8862, 0.3174], ["O", 0.6232, 0.0805, 0.1523], ["O", 0.0082, 0.2176, 0.3782], ["O", 0.9906, 0.4154, 0.2888], ["Ta", 0.4581, 0.1883, 0.7318], ["O", 0.6191, 0.7588, 0.1069], ["O", 0.3896, 0.5638, 0.4224], ["O", 0.8563, 0.1421, 0.1859], ["Ta", 0.6367, 0.6722, 0.7101], ["Ta", 0.3809, 0.9458, 0.881], ["La", 0.0014, 0.4102, 0.8975], ["O", 0.0609, 0.9308, 0.1301], ["O", 0.1865, 0.7655, 0.3714], ["O", 0.8188, 0.5522, 0.9046], ["O", 0.5789, 0.7188, 0.8672], ["O", 0.6936, 0.6508, 0.5258]]}, "run_times": ["r²SCAN and HSE06 on the channel's crystal in our DFT code (4 atoms): 11 s on 16 vCPUs (Intel Xeon).", "melt, quench and vibrations of the glass with PET-MAD, 6 runs (96 atoms): 793 to 2,011 s each on 4 vCPUs (AMD EPYC, Intel Xeon).", "r²SCAN relaxation of the glass in our DFT code, 6 runs (96 atoms): 142 to 574 s each on 16 vCPUs (AMD EPYC, Intel Xeon).", "levels of the glass in our DFT code, once with HSE06 and twice with dielectric-dependent PBE0, 6 runs (96 atoms): 222 to 411 s each on 16 vCPUs (AMD EPYC, Intel Xeon).", "melt and quench of the insulator on the channel with PET-MAD, 10 runs (273 atoms): 825 to 3,302 s each on 16 vCPUs (AMD EPYC, Intel Xeon).", "r²SCAN relaxation of the stack in our DFT code, 10 runs (363 atoms): 360 to 1,024 s each on 16 vCPUs (AMD EPYC, Intel Xeon)."]}